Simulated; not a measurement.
{"formula": "Al(NH3)2F3", "space_group": "C2/m", "property": "Bader charges", "method": {"name": "r²SCAN+rVV10, with Bader's analysis of the density", "program": "our DFT code", "known_error": "In our tests on over 100 crystals, our DFT code's and VASP's mean charges of an element differed by 0.01 e in the median, and by about 0.3 e at most, in perchlorates, where our DFT code's match a calculation with all the electrons."}, "notes": ["A Bader charge is not an oxidation state: in a salt it's usually smaller, and in an alloy it also counts how the atoms share the space.", "Our own script averages the atoms' charges, and gives any maximum of the density on a bond between two like atoms of a non-metal or metalloid to those atoms.", "The remaining notes are on the crystal's structure and ground state.", "The gap in r²SCAN+rVV10 is typically 20 to 30% too narrow, by our tests."], "values": {"mean_charges_e": {"Al": 2.61, "N": -1.31, "H": 0.45, "F": -0.89}, "mean_basin_volumes_Å3": {"Al": 3.2, "N": 14.1, "H": 2.9, "F": 14.2}}, "structure": {"cell": {"a": 9.75, "b": 3.748, "c": 6.767, "beta": 132.24}, "sites": [["Al", "2a", 0, 0, 0], ["N", "4i", 0.276, 0, 0.2784], ["H", "4i", 0.3309, 0, 0.47], ["H", "8j", 0.1658, 0.2864, 0.7356], ["F", "2b", 0, 0.5, 0], ["F", "4i", 0.0122, 0, 0.75]], "relaxed_in": "r²SCAN+rVV10", "starting_structure": "a calculated one from the Materials Project"}, "ground_state": {"method": "r²SCAN+rVV10", "program": "our DFT code", "energy_above_hull_meV_per_atom": 3, "magnetic_order": "none"}, "run_times": {"this_property": ["Our DFT code, r²SCAN+rVV10 single point with Bader charges (12 atoms, 450 k-points): 4 s on 16 vCPUs (AMD EPYC)."]}}